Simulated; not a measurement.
{"formula": "NaLuS2", "space_group": "R-3m", "property": "lattice thermal conductivity", "of": {"temperature_K": 300}, "method": {"name": "the phonons' Boltzmann equation with three-phonon, four-phonon and isotope scattering, and wave-like tunnelling between branches, on forces from r²SCAN", "program": "The DFT code, phono3py 4.13 and FourPhonon 1.3, with our own scripts for the force constants", "known_error": "In our test of r²SCAN near 300 K on 44 crystals that are bonded in three dimensions, it lay typically 13% above single crystals' measured values and 50% above polycrystals', and one in ten was off by a factor of 2."}, "notes": ["The conductivity is a mean over directions, for the perfect lattice as it is at 0 K, whether or not that survives to this temperature.", "The force constants were fitted to the forces in 108 randomly displaced supercells, with Born charges found by perturbation theory with r²SCAN.", "The strongest bonds set the cubic forces' share, which says little of a loosely held atom.", "The carriers' medians are weighted by the heat that each mode carries, and that of the free path needn't be the product of the other two. These medians follow whichever modes still carry the heat, so more scattering can raise them.", "The carriers' speed along a direction is only its part that way, and the figures that name no direction are of the mean.", "Branches are counted from the lowest at each wavevector.", "The phonons' mesh has 3,969 wavevectors, and a listed mode's share of the heat is that of all its equivalent wavevectors together. The modes nearest Γ also stand for the longer waves that the mesh misses, so their shares, and those of the lowest frequencies, depend on the mesh.", "Tunnelling between branches is in the conductivity, and is left out of the shares of the heat and of the medians.", "The grains' walls are taken to scatter every phonon. The values by axis within one grain have the bulk crystal's tunnelling.", "Wavevectors q are in the reciprocal axes of the conventional cell.", "The remaining notes are on the crystal's structure and ground state.", "The gap in r²SCAN is typically 20 to 30% too narrow, by our tests."], "structure": {"cell": {"a": 3.886, "c": 19.825}, "sites": [["Na", "3a", 0, 0, 0], ["Lu", "3b", 0, 0, 0.5], ["S", "6c", 0, 0, 0.2414]], "relaxed_in": "r²SCAN", "starting_structure": "a measured one from the Crystallography Open Database"}, "values": {"conductivity_W_per_m_K": 4.6, "conductivity_by_axis_W_per_m_K": {"a": 5.7, "b": 5.7, "c": 2.4}, "isotopically_pure_conductivity_W_per_m_K": 4.6, "conductivity_in_100_nm_grains_W_per_m_K": 3.3, "conductivity_by_axis_within_one_100_nm_grain_W_per_m_K": {"a": 4.3, "b": 4.3, "c": 1.1}, "frequency_below_which_heat_is_carried_in_100_nm_grains_cm-1": {"50%": 78, "90%": 170}, "percent_of_heat_by_the_lowest_three_branches_in_100_nm_grains": 85, "lattice_thermal_diffusivity_mm2_per_s": 2.6, "isochoric_heat_capacity_MJ_per_m3_K": 1.78, "heat_carriers": {"median_free_path_nm": 20, "median_speed_km_per_s": 2.2, "median_lifetime_ps": 10, "percent_of_heat_capacity_that_carries_half_the_heat": 2.9}, "heat_carriers_along_the_best_direction": {"median_speed_km_per_s": 1.6, "median_lifetime_ps": 9.7, "percent_of_heat_capacity_that_carries_half_the_heat": 2.4}, "heat_carriers_along_the_worst_direction": {"median_speed_km_per_s": 1.8, "median_lifetime_ps": 37, "percent_of_heat_capacity_that_carries_half_the_heat": 0.08}, "frequency_below_which_heat_is_carried_cm-1": {"50%": 67, "90%": 140}, "percent_of_heat_by_frequency_cm-1": {"0 to 25": 18, "25 to 50": 18, "50 to 75": 21, "75 to 100": 24, "100 to 125": 8, "125 to 150": 3, "150 to 175": 2, "175 to 200": 1, "200 to 225": 2, "over 225": 5}, "percent_of_heat_by_branch": {"1": 17, "2": 34, "3": 38, "4": 2, "5": 2, "6": 1, "7 to 12": 6}, "modes_that_carry_the_most_heat": [{"branch": 3, "at": "q = (0, 0, 1/3)", "equivalent_wavevectors": 2, "frequency_cm-1": 22, "speed_km_per_s": 3.8, "lifetime_ps": 210, "percent_of_heat": 3.8}, {"branch": 3, "at": "q = (1/21, 0, 0)", "equivalent_wavevectors": 6, "frequency_cm-1": 23, "speed_km_per_s": 4.9, "lifetime_ps": 58, "percent_of_heat": 3.7}, {"branch": 2, "at": "q = (1/21, 0, 1/3)", "equivalent_wavevectors": 6, "frequency_cm-1": 19, "speed_km_per_s": 2.6, "lifetime_ps": 170, "percent_of_heat": 3.2}, {"branch": 1, "at": "q = (0, 1/21, 1/3)", "equivalent_wavevectors": 6, "frequency_cm-1": 20, "speed_km_per_s": 2.6, "lifetime_ps": 130, "percent_of_heat": 2.4}, {"branch": 2, "at": "q = (1/21, 0, 0)", "equivalent_wavevectors": 6, "frequency_cm-1": 14, "speed_km_per_s": 3.0, "lifetime_ps": 67, "percent_of_heat": 1.6}, {"branch": 1, "at": "q = (1/21, 0, 1/3)", "equivalent_wavevectors": 6, "frequency_cm-1": 18, "speed_km_per_s": 2.5, "lifetime_ps": 79, "percent_of_heat": 1.3}, {"branch": 3, "at": "q = (1/21, 1/21, 0)", "equivalent_wavevectors": 6, "frequency_cm-1": 40, "speed_km_per_s": 4.7, "lifetime_ps": 25, "percent_of_heat": 1.2}, {"branch": 3, "at": "q = (0, 1/21, 1/3)", "equivalent_wavevectors": 6, "frequency_cm-1": 30, "speed_km_per_s": 4.0, "lifetime_ps": 26, "percent_of_heat": 1.1}], "heat_capacity_weighted_anharmonic_linewidth_percent_of_frequency": 1.8, "cubic_forces_at_classical_thermal_displacements_percent_of_harmonic": 19, "four_phonon_percent_of_heat_carrying_phonons_scattering": 9, "tunnelling_percent_of_conductivity": 2}, "ground_state": {"method": "r²SCAN", "program": "dft", "energy_above_hull_meV_per_atom": 0, "magnetic_order": "none"}, "notes_on_the_results": {"notes": ["The conductivity would be 12% higher without four-phonon scattering, and 2% lower in the relaxation-time approximation.", "Our own correction for the longest sound waves, which phono3py's mesh samples poorly, gives 8% of the conductivity.", "By the fitted force constants, the lowest optical mode at Γ is 123 cm⁻¹, moving the atoms mostly perpendicular to c, with 75% of its kinetic energy on Na and 20% on Lu; and the lowest mode of the waves that double the cell, at q = (0, 0, 3/2), is 41 cm⁻¹, moving the atoms mostly perpendicular to c, with 81% of its kinetic energy on Lu and 19% on S.", "A separate calculation of its harmonic spectrum, by frozen waves, found no imaginary mode at its own wavevectors."]}, "run_times": {"this_property": ["Drawing of randomly displaced supercells: 1 s on 4 vCPUs (Intel Xeon).", "r²SCAN single point, 104 runs: from 12 s (16 atoms, 18 k-points) to 60 s (32 atoms, 12 k-points) on 4 vCPUs, summing to 42 min.", "r²SCAN single point, 8 runs: from 11 s (28 atoms, 18 k-points) to 19 s (32 atoms, 24 k-points) on 16 vCPUs (AMD EPYC), summing to 2.1 min.", "r²SCAN DFPT permittivity and Born charges with their ground state (4 atoms, 108 k-points, further k-points of its own for the field's response): 9 s on 4 vCPUs (AMD EPYC).", "phono3py and FourPhonon, phonon Boltzmann transport with three-phonon scattering and randomly sampled four-phonon processes, after a fit of force constants to given forces (4 atoms, 3,969 three-phonon q-points): 3.2 min on 16 vCPUs (Intel Xeon).", "Together these used 4.3 vCPU-hours."]}}